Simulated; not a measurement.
{"material": "Fm-3m MgO(100) on P6₃/mmc Ti(10-10)", "what": "A dielectric film's permittivity, and the inverse capacitance of its ideal interface, calculated in r²SCAN+rVV10", "check_against_measurements": "The interface capacitance from this method failed its check against measurements, so it is only an ideal, abrupt interface's and shouldn't be taken for a real device's. On six measured capacitors it did worse than guessing, being about 60 m²/F too low for two of amorphous Al₂O₃, for which sapphire stood in, and from 7 too low to 9 too high for the others. The permittivities were far better than guessing, but also missed the bars that were set beforehand: the static one through a few crystals with soft modes, and the electronic one narrowly.", "cell": {"method": "Both lattices are from r²SCAN+rVV10 in VASP, and the electrode is strained to fit the film. This is the pair's smallest fit, whose faces needn't be those that would grow. The learned potential PET-MAD, with D3's dispersion, relaxed 32 placings and chose the endings and how the two lie. r²SCAN+rVV10 in our DFT code then relaxed the stack to 0.01 eV/Å, within any symmetry that it nearly had, and with the electrode's last 3 Å held where that potential left it. The DFT runs have no spin. It wasn't searched for unstable modes, and nothing tests whether the two would react.", "film": {"bulk_lattice_lengths_A": [4.185, 4.185, 4.185], "atoms": 66, "thickness_between_outer_atoms_A": 21.3, "plane_at_the_interface_before_relaxing": "3 Mg and 3 O"}, "electrode": {"bulk_lattice_lengths_A": [2.93, 2.93, 4.638], "atoms": 16, "thickness_between_outer_atoms_A": 8.6, "plane_at_the_interface_before_relaxing": "2 Ti", "strain_in_the_plane": "+1.0% and −4.3%"}, "shortest_distance_across": "2.09 Å, from the electrode's Ti to the film's O"}, "definitions": "The permittivity is along the film's normal. For a film of thickness t, 1/C per area is t/(ε ε₀) plus this one interface's inverse capacitance, and a capacitor's other interface adds its own. t counts from where the film would begin if all its atoms had the density of its middle, and each Å by which that plane is moved into the film adds 11.29/ε m²/F. A negative value only means that the film acts thinner than t. The added oxide thickness is the same quantity in Å of SiO₂. The electrode's imperfect screening is included. A small part of that, the Fermi level's rise within its bands, was worked out from its levels outside the program. Here t counts from 1.17 Å above the electrode's highest atom. Our DFT code's own output counts t from the input's dielectric_boundary, midway between the two sides, and lacks that small part, so it prints another value.", "with_relaxed_ions": {"method": "r²SCAN+rVV10, on 9×3 k-points with 0.15 eV of Gaussian smearing. A charged sheet over the film draws in 3×10¹² holes per cm², and the values come from a straight line through the potential's change in the film. The ions relax in its field, at 0 K, with the film free along its normal and in shear but clamped in its plane. Constant forces cancel those that the first relaxation left. Electrons were tried first, with frozen ions, and gave no value.", "program": "Our DFT code (PAW, 500 eV)", "known_error": "The permittivity was a median of 4% from measurements at room temperature, on 39 crystals, but four of the five measured above 30 came out 18 to 110% too high. The inverse capacitance failed its check, and in trials on about 40 stacks a thicker film, a tighter relaxation or an electrode's finer k-mesh moved it by up to 0.8 m²/F, but for one that then fell into another structure.", "warnings": ["Some of these results are doubtful; see the notes after them."], "errors_from_the_lines_bend_and_any_leak_alone": {"permittivity": 0.1, "inverse_capacitance_m2_per_F": 0.2}, "static_permittivity": 9.83, "inverse_interface_capacitance_m2_per_F": -2.1, "added_oxide_thickness_A": -0.7, "notes_on_the_results": {"warnings": ["The gate stack's results may be inaccurate because the permittivity varies by 1.2% near the middle of the film. Use a thicker film of one material."]}}, "with_frozen_ions": {"method": "r²SCAN+rVV10, on 9×3 k-points with 0.15 eV of Gaussian smearing. A charged sheet over the film draws in 3×10¹² holes per cm², and the values come from a straight line through the potential's change in the film. The ions are frozen. Electrons were tried first, with frozen ions, and gave no value.", "program": "Our DFT code (PAW, 500 eV)", "known_error": "The permittivity was 5% too high on average, against 36 measured crystals. This inverse capacitance wasn't compared with measurements. A k-mesh twice as fine moved it by up to 0.3 m²/F on ten electrodes. VASP repeated it within 0.5 on five of the six stacks that had a value in both codes.", "errors_from_the_lines_bend_and_any_leak_alone": {"permittivity": 0.003, "inverse_capacitance_m2_per_F": 0.04}, "electronic_permittivity": 3.02, "inverse_interface_capacitance_m2_per_F": -0.7, "added_oxide_thickness_A": -0.2}, "bulk_crystal": {"method": "The dielectric response of the film's bulk crystal in r²SCAN+rVV10, along the film's normal, at 0 K and in a fixed cell", "program": "our DFT code", "known_error": "Against measurements, the electronic value was 5% too high on average (41 crystals). The static one was a median of 5% off (43), but up to 60% too high where a mode is soft, and over three times too high in rutile.", "pressure_at_this_lattice_GPa": 1.3, "static_permittivity": 9.38, "electronic_permittivity": 3.01}, "structure": {"about": "As relaxed above. The first 66 atoms are the film's.", "cell_in_the_plane_A": [[2.959, 0.0], [0.0, 8.877]], "symbols": "Mg O Mg O Mg O Mg O Mg O Mg O Mg O Mg O Mg O Mg O Mg O Mg O Mg O Mg O Mg O Mg O Mg O Mg O Mg O Mg O Mg O Mg O Mg O Mg O Mg O Mg O Mg O Mg O Mg O Mg O Mg O Mg O Mg O Ti Ti Ti Ti Ti Ti Ti Ti Ti Ti Ti Ti Ti Ti Ti Ti", "positions_A": "2.96 8.88 37.81; 1.48 1.48 37.85; 1.48 1.48 35.73; 2.96 8.88 35.72; 2.96 8.88 33.62; 1.48 1.48 33.63; 1.48 1.48 31.52; 0.00 0.00 31.52; 2.96 2.96 29.42; 1.48 1.48 29.42; 1.48 1.48 27.32; 0.00 2.96 27.32; 0.00 0.00 25.22; 1.48 1.48 25.22; 1.48 1.49 23.12; 2.96 0.01 23.12; 0.00 0.02 21.03; 1.48 1.50 21.01; 1.48 1.49 18.87; 0.00 0.04 18.96; 0.00 8.75 16.86; 1.48 1.40 16.66; 2.96 2.96 37.81; 1.48 4.44 37.85; 1.48 4.44 35.73; 2.96 2.96 35.72; 2.96 2.96 33.62; 1.48 4.44 33.63; 1.48 4.44 31.52; 0.00 2.96 31.52; 2.96 5.92 29.42; 1.48 4.44 29.42; 1.48 4.44 27.32; 0.00 5.92 27.32; 0.00 2.96 25.23; 1.48 4.44 25.22; 1.48 4.43 23.12; 2.96 2.96 23.12; 0.00 2.96 21.01; 1.48 4.42 21.01; 1.48 4.43 18.87; 0.00 2.96 18.80; 0.00 2.96 16.58; 1.48 4.52 16.66; 2.96 5.92 37.81; 1.48 7.40 37.85; 1.48 7.40 35.73; 2.96 5.92 35.72; 2.96 5.92 33.62; 1.48 7.40 33.63; 1.48 7.40 31.52; 0.00 5.92 31.52; 2.96 8.88 29.42; 1.48 7.40 29.42; 1.48 7.40 27.32; 0.00 8.88 27.32; 0.00 5.92 25.22; 1.48 7.40 25.22; 1.48 7.40 23.12; 2.96 5.91 23.12; 0.00 5.90 21.03; 1.48 7.40 21.04; 1.48 7.40 19.01; 0.00 5.88 18.96; 0.00 6.05 16.86; 1.48 7.40 17.05; 1.48 2.96 6.00; 2.96 5.18 6.83; 0.00 2.96 8.46; 1.48 5.20 9.36; 1.48 2.96 10.95; 0.00 5.21 11.93; 0.00 2.96 13.37; 1.48 4.87 14.60; 1.48 7.40 6.00; 2.96 0.74 6.83; 0.00 7.40 8.46; 1.48 0.72 9.36; 1.48 7.40 11.08; 0.00 0.71 11.93; 2.96 7.40 13.74; 1.48 1.04 14.60"}, "run_times": ["structure search with the learned potential PET-MAD and D3 (82 atoms): 85 s on 16 vCPUs (Intel Xeon).", "r²SCAN+rVV10 relaxation of the stack in our DFT code (82 atoms): 90 s on 16 vCPUs (AMD EPYC).", "r²SCAN+rVV10 gating of the stack with frozen ions in our DFT code, 2 runs (82 atoms): 212 to 222 s each on 16 vCPUs (AMD EPYC).", "r²SCAN+rVV10 gating of the stack with relaxed ions in our DFT code (82 atoms): 771 s on 16 vCPUs (AMD EPYC).", "r²SCAN+rVV10 dielectric response of the bulk crystal in our DFT code (2 atoms): 12 s on 16 vCPUs (AMD EPYC)."]}